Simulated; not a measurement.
{"formula": "VCr2Mn", "space_group": "Immm", "property": "magnetocrystalline anisotropy and orbital moments", "method": {"name": "r²SCAN with spin–orbit coupling, in the projected form, by second variation, summed by tetrahedra", "program": "dft", "known_error": "On 20 ferromagnetic metals in our tests, given their measured structures and orders, it had the measured easy direction for 16 and the anisotropy constant within a factor of two for 10, but another order can reverse its sign. r²SCAN has no unique form for spins that can tilt. On 60 random magnets with small cells, in the DFT code but with smearing, older PAW data and coarser k-meshes, the spin–orbit part in its multicollinear form, which we trust less, differed from the projected form's by a median of 21%, and had the other sign for 6. In the projected form, second variation came within 10% of self-consistent runs for 56 of the 58 of those that had both."}, "notes": ["In the calculated order, spins are opposed in all of the Cr–V pairs at 2.56 Å and in all of the Mn–V pairs at 2.57 Å. The real crystal's pattern can be another.", "The anisotropy is for 0 K, and includes the dipolar energy. We haven't tested the orbital moments against measurements.", "The remaining notes are on the crystal's structure and ground state.", "r²SCAN puts the magnetic metals Cr, Fe and Co too low in energy beside many of their compounds, so one that has been made can seem unstable, most of all where that element is among its competing phases.", "r²SCAN can give a metal moments that are too large, or that the real one lacks, and can choose the wrong order."], "values": {"anisotropy_constant_MJ_per_m3": 0.14, "anisotropy_energy_meV_per_magnetic_atom": 0.011, "easy_axis": "c", "hard_axis": "b", "direction_is_clear_of_the_k_point_error": true, "orbital_moments_μB": {"spins along c": {"V": -0.022, "Cr": -0.011, "Mn": 0.012}, "spins along a": {"V": -0.018, "Cr": -0.012, "Mn": 0.008}}}, "structure": {"cell": {"a": 3, "b": 4.184, "c": 8.406}, "sites": [["V", "2a", 0, 0, 0], ["Cr", "4j", 0.5, 0, 0.2463], ["Mn", "2c", 0.5, 0.5, 0]], "relaxed_in": "r²SCAN", "starting_structure": "a calculated one from the Alexandria database"}, "ground_state": {"method": "r²SCAN", "program": "dft", "energy_above_hull_meV_per_atom": 28, "magnetic_order": "antiferromagnetic"}, "notes_on_the_results": {"notes": ["Spin–orbit coupling is added to the collinear state by second variation. In r²SCAN the spin moments within atomic spheres are V ±1.83, Cr ±2.48, Mn ±3.00 μB. The magnetic atoms are taken to be those of V, Cr and Mn.", "The easiest direction is c. Spins along a cost 0.0114 meV per magnetic atom more, and along b, the hardest, 0.0186. The barrier between the first two is K = 0.139 MJ/m³, to within about 0.004 from the k-points and how they are summed.", "In meV per magnetic atom, the energy along a less that along c is made of +0.0091 from spin–orbit coupling in second variation with smearing, +0.0005 from removing the smearing and +0.0017 from the dipolar fields between the atoms (without a sample's shape). Half the change in each element's spin–orbit energy is V +0.0005, Cr +0.0022, Mn +0.0064. That splits what two elements cause together equally between them, and would add up to the first part if second order were exact.", "Orbital moments are means over a site's atoms, projected on orthogonalised (Löwdin) atomic orbitals, in second variation, and positive where parallel to the atom's spin.", "The dipolar part is summed over the spin density of the run without spin–orbit coupling. It leaves out each atom's field on itself, taking an atom to be all the points that lie nearest to it. With touching spheres as the atoms, it would be +0.0023 meV per magnetic atom, in place of +0.0017.", "In its projected form, r²SCAN sees the spin density only along the direction that is being tested, so a tilt of the spins away from that direction has no exchange field.", "The finest k-mesh has 3,920 points. The directions' energies are summed on it by tetrahedra, which have no smearing but converge more slowly with the k-mesh. The density, the spin and orbital moments and the elements' shares have a Gaussian smearing of 0.1 eV. The PAW data and the cutoff, of 528 eV, are the defaults of the DFT code."]}, "run_times": {"this_property": ["r²SCAN single point (8 atoms, 490 k-points, spin-polarised): 14 s on 4 vCPUs (Intel Xeon).", "NumPy and SciPy, dipolar sum over the spin density: 2 s on 4 vCPUs (Intel Xeon).", "r²SCAN single point with force-theorem magnetic anisotropy, continued from the converged state (8 atoms, 490 k-points, 3,920-point k-mesh for the non-self-consistent bands, spin-polarised): 4.2 min on 4 vCPUs (Intel Xeon).", "Together these used 18 vCPU-minutes."]}}